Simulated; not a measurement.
{"formula": "GaP", "space_group": "F-43m", "property": "relaxed structure and ground state", "method": {"name": "PBE0", "program": "dft", "in_general": "The crystal is relaxed with density functional theory in a plane-wave PAW code, using PBE0, a hybrid functional with a quarter of exact exchange, with spin. DFT starts from a learned potential's guess (PET-MAD or PET-OMat) where that lies near the starting structure, and from the starting structure too where the guess goes far. A few collinear magnetic orders are tried wherever a moment survives, and the relaxation keeps the starting symmetry unless such an order lowers it. All this is at 0 K, for perfectly ordered crystals, without zero-point energy, spin–orbit coupling, a Hubbard U or long-range dispersion forces. Here r²SCAN relaxes each crystal first and searches its magnetic orders. PBE0 then relaxes it again on a coarser k-mesh, and its energy is corrected to the usual mesh by the change that r²SCAN shows between the two. In HSE06, where we tested it, that leaves an error of about 2 meV per atom in an insulator, and up to 20 in a metal. Where both functionals give a crystal no moments and a gap of over 0.15 eV, and r²SCAN shows that the coarser mesh displaces its structure, that is corrected in the same way."}, "structure": {"cell": {"a": 5.462}, "sites": [["Ga", "4a", 0, 0, 0], ["P", "4c", 0.25, 0.25, 0.25]], "relaxed_in": "PBE0", "starting_structure": "a measured one from the Crystallography Open Database", "before_relaxation": {"space_group": "F-43m", "cell": {"a": 5.45}, "sites": [["Ga", "4a", 0, 0, 0], ["P", "4c", 0.25, 0.25, 0.25]]}}, "values": {"volume_Å3_per_atom": 20.37, "density_g_per_cm3": 4.1, "formation_energy_eV_per_atom": -0.536, "band_gap_eV": 2.94, "least_direct_gap_eV": 3.39, "magnetic_order": "none"}, "measured": ["Measured at an unlisted temperature: a = 5.450 Å (Wyckoff, Crystal Structures, volume 1, 1963; COD 9008846). The relaxed volume is 0.7% larger."], "notes_on_the_results": {"notes": ["Relaxed GaP: space group F-43m, 2 atoms in the primitive cell, 20.37 Å³ per atom, 4.10 g/cm³", "Neighbours: Ga has 4 P at 2.37 Å [GaP₄ tetrahedron]. P has 4 Ga at 2.37 Å. The shortest Ga–Ga distance is 3.86 Å.", "Formation energy: −0.536 eV per atom, from α-Ga (space group Cmce) and black P (space group Cmce; measured enthalpies start from red P or else from white P, which lies higher).", "Magnetism: no moments.", "r²SCAN had relaxed the crystal to 20.25 Å³ per atom.", "Band gap (PBE0): 2.94 eV, indirect, from Γ to a point near k = (0.85, 0, 0). The least direct gap is 3.39 eV, at Γ. On this structure r²SCAN's gap is 1.85 eV, and its least direct gap is 2.31 eV. Here k is in the reciprocal axes of the conventional cell."]}, "run_times": {"this_calculation": ["r²SCAN single point, 4 runs (2 atoms): from 1 s (1,024 k-points) to 3 s (5×5×5 k-mesh) on 4 vCPUs (Intel Xeon), summing to 8 s.", "r²SCAN relaxation (2 atoms, 6×6×6 k-mesh, 3 steps): 3 s on 4 vCPUs (Intel Xeon).", "PBE0 relaxation (2 atoms, 5×5×5 k-mesh, 4 steps): 9 s on 16 vCPUs (Intel Xeon).", "r²SCAN single point with band energies, 3 runs (2 atoms, 6×6×6 k-mesh): from 1 s (bands at 13 k-points) to 2 s (bands at 69 k-points) on 4 vCPUs (Intel Xeon), summing to 4 s.", "PBE0 single point with band energies (2 atoms, 6×6×6 k-mesh, bands at 2 k-points): 5 s on 16 vCPUs (Intel Xeon).", "Together these used 4.7 vCPU-minutes."]}}